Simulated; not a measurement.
{"formula": "Al2SbAs", "space_group": "P-4m2", "property": "a dopant's or impurity's charge states, levels and formation energy", "of": {"defect": "Si on Sb's site"}, "series": ["Guests on Sb's site in Al2SbAs (P-4m2)", "Si on Sb's site in different crystals"], "results": {"r²SCAN+rVV10": {"method": {"name": "r²SCAN+rVV10 supercell at one k-point, searched from several starting structures in PBEsol, corrected for its size, and set against HSE06's band edges, with the energies of the states that are stable or nearly so from a larger supercell of 96 atoms at four k-points", "program": "VASP 6.6.1 for the supercells and the alignment of the band edges, and our DFT code for the host's permittivities, gap in HSE06 and competing phases, with our own scripts for the search, the relaxations and the size correction", "known_error": "As it's run here, 23 levels of single acceptors were 0.20 eV from measured ones on average, or 48% of their mean depth, and mostly too deep. It gave no value for 1 more, which may be the harder ones. The tests of the method as it's run here weren't blind: the calculation, and our rules for which values count, were refined after results on those cases had been seen, though nothing was fitted to them. With earlier builds and no larger supercell, a blind test missed our pass mark on 15 acceptors, whose depths were 0.20 eV from measured ones on average (75% of the mean depth), and mostly too large. Formation energies were checked only for 8 interstitial 3d metals in Si, and were 0.43 eV (16%) from measured ones on average, and mostly too low.", "formation_energies": "They are VASP's, all raised by 0.04 eV, which is our DFT code's difference from it on single points at a charge of −1, each with its own elements. That is because VASP's PAW files here are lighter."}, "values": {"host_band_gap_in_HSE06_eV": 1.33, "stable_charges": [0, -1], "transition_levels": [{"charges": "0/-1", "above_valence_band_eV": 0.11, "below_conduction_band_eV": 1.22, "kind": "probably a shallow acceptor"}], "formation_energy_with_fermi_level_at_valence_band_top_eV": {"0": 1.16, "-1": 1.26}, "formation_energy_with_fermi_level_in_mid_gap_eV": 0.6, "growth_for_these_energies": {"favours_the_defect": "most", "chemical_potentials_from_elements_at_0_K_eV": {"Si": 0.0, "Sb": -0.48}, "in_equilibrium_with": ["the phases into which the crystal would decompose, in its place", "elemental Al", "elemental Si", "solid AlSb from the Materials Project"]}, "unpaired_electrons": {"0": 1, "-1": 0}}, "bader_charges": {"method": "Bader's partition of r²SCAN+rVV10's density in our DFT code, on VASP's structures and spins, in units of e. They are usually much smaller than formal charges.", "by_the_cell's_charge": {"0": {"guest": -2.15, "atom_that_it_replaces": -1.91, "nearest_neighbours": [{"element": "Al", "count": 4, "mean_charge": 1.95, "in_the_perfect_crystal": 1.99}]}, "−1": {"guest": -2.38, "atom_that_it_replaces": -1.91, "nearest_neighbours": [{"element": "Al", "count": 4, "mean_charge": 1.96, "in_the_perfect_crystal": 1.99}]}}}, "second_code": {"method": "Our DFT code repeated the stable states in r²SCAN+rVV10 as single points on VASP's structures and spins, with its own PAW files and its own energies of the elements. It then searched each for a lower electronic state, with the spin free and the atoms held. The structures, the band edges, any change in a larger supercell and any hydrogen-like estimate are taken from the first calculation, so those aren't checked.", "levels_above_valence_band": {"(0/−1)": {"VASP_eV": 0.11, "dft_eV": 0.11, "difference_as_percent_of_the_gap": 0.0}}, "formation_energy_from_the_elements_in_mid_gap": {"VASP_eV": 1.03, "dft_eV": 1.08, "difference_as_percent": 4.3}, "search_by_charge": {"0": "It found no state more than 0.05 eV lower.", "−1": "It found no state more than 0.05 eV lower."}}}, "HSE06": {"method": {"name": "HSE06 supercell at one k-point, with the atoms relaxed from where r²SCAN+rVV10 left them after a search in PBEsol, and corrected for its size, with r²SCAN+rVV10's changes of energy in a larger supercell of 96 atoms at four k-points", "program": "Our DFT code, after the semilocal runs in VASP 6.6.1, with our own scripts for the search, the relaxations and the size correction", "known_error": "As it's run here, 22 levels of single acceptors were 0.12 eV from measured ones on average, or 29% of their mean depth. It gave no value for 2 more, which may be the harder ones. The tests of the method as it's run here weren't blind: the calculation, and our rules for which values count, were refined after results on those cases had been seen, though nothing was fitted to them."}, "values": {"host_band_gap_eV": 1.34, "stable_charges": [0, -1], "transition_levels": [{"charges": "0/-1", "above_valence_band_eV": 0.23, "below_conduction_band_eV": 1.11, "doubt": "Its hole may be widely spread, which in so small a cell makes it too deep"}]}}, "DD-RSH-CAM": {"method": {"name": "DD-RSH-CAM supercell at one k-point, with the atoms relaxed from where r²SCAN+rVV10 left them after a search in PBEsol, and corrected for its size, with r²SCAN+rVV10's changes of energy in a larger supercell of 96 atoms at four k-points", "program": "Our DFT code, after the semilocal runs in VASP 6.6.1, with our own scripts for the search, the relaxations and the size correction", "known_error": "As it's run here, 20 levels of single acceptors were 0.53 eV from measured ones on average, or 122% of their mean depth, and mostly too deep. We count that as a miss. It gave no value for 4 more, which may be the harder ones. The tests of the method as it's run here weren't blind: the calculation, and our rules for which values count, were refined after results on those cases had been seen, though nothing was fitted to them."}, "values": {"host_band_gap_eV": 1.42, "stable_charges": [0, -1], "transition_levels": [{"charges": "0/-1", "above_valence_band_eV": 0.3, "below_conduction_band_eV": 1.13, "doubt": "Its hole may be widely spread, which in so small a cell makes it too deep"}]}}}, "agreement": "The functionals r²SCAN+rVV10, HSE06 and DD-RSH-CAM agree that this defect can turn negative (an acceptor level), and that it is stable at a charge of 0 and −1. A level counts here however deep it is, and needn't dope the crystal. The one level that can be compared is (0/−1): r²SCAN+rVV10, HSE06 and DD-RSH-CAM put it 8%, 17% and 21% of the way up their gaps, and differ by 13% of the gap. These results aren't independent: the hybrids start from r²SCAN+rVV10's structures and spins, or from each other's, and try no other charge, and r²SCAN+rVV10 takes HSE06's band edges.", "formation_energy_from_the_elements_in_mid_gap": {"about": "The guest comes from its element at 0 K, and any atom that it replaces returns to its own, so no compound limits their chemical potentials. The Fermi level is in the middle of HSE06's gap, and each method has its own lowest charge there. The elements have r²SCAN's structures and magnetic orders in each method, but for weak moments and moves worth under 0.05 eV, and any change that r²SCAN found in a larger supercell is added in each. Unless it's noted otherwise, the r²SCAN and rev-vdW-DF2 values are VASP's, shifted by our DFT code's difference from it on single points in r²SCAN. The HSE06 value comes from the same code and supercells as its levels, with no dispersion forces. The rev-vdW-DF2 value comes from single points in VASP on r²SCAN's structures and spins, at each charge within 0.5 eV of the lowest in r²SCAN. HSE06's and rev-vdW-DF2's formation energies haven't been checked against measurements.", "r²SCAN+rVV10": {"program": "VASP, shifted towards our DFT code", "charge": -1, "energy_eV": 1.08}, "HSE06": {"program": "our DFT code", "charge": -1, "energy_eV": 1.05, "by_charge_with_fermi_level_at_valence_band_top_eV": {"0": 1.49, "−1": 1.73}}, "rev-vdW-DF2": {"program": "VASP, shifted towards our DFT code", "charge": -1, "energy_eV": 0.76}, "agreement": {"on_the_sign": "they agree", "spread_eV": 0.32, "spread_as_percent_of_the_mean_size": 33}}, "explaining_quantities": {"about": "These are for the first supercell, and the charges that came out stable, except those whose energy is only an estimate. Each functional relaxes from the last one's structure, and stops once it's predicted to gain under 8 meV more (16 in r²SCAN, after its first step), so distances may be a few hundredths of an Å off its own minimum, or still the last one's. One k-point can split bonds that should be equal, by as much as 6% for a soft centre in a narrow gap, and so a splitting of that size doesn't show a real distortion. A guest's move off its site may be false too. Orbitals are Kohn–Sham ones at the supercell's one k-point, which misses the band edges, and count from that functional's own valence-band top with no correction for the cell's charge, so they aren't transition levels. The nearest atoms needn't all be bonded.", "host_band_edges_on_r²SCAN+rVV10's_structure_with_the_mean_potentials_aligned": {"r²SCAN+rVV10": {"valence_band_top_eV": 0.0, "conduction_band_bottom_eV": 1.02}, "HSE06": {"valence_band_top_eV": -0.25, "conduction_band_bottom_eV": 1.08}}, "host_static_permittivity_in_r²SCAN_principal_values": [11.1, 11.1, 11.2], "r²SCAN+rVV10": {"moments_and_shares": "within VASP's atomic spheres", "nearest_atoms_of_the_replaced_atom_Å": {"Al": [2.63, 2.63, 2.63, 2.63]}, "by_charge": {"0": {"no_atom_moved_in_this_functional": true, "nearest_atoms_Å": {"Al": [2.43, 2.43, 2.48, 2.48]}, "guest_off_its_site_Å": 0.05, "largest_move_of_a_host_atom_Å": 0.19, "the_cell's_moment_μB": 1, "moment_on_the_guest_μB": 0.1, "highest_filled_orbital": {"eV": -0.26, "percent_on_the_guest": 2}, "lowest_empty_orbital": {"eV": -0.03, "percent_on_the_guest": 18}}, "-1": {"no_atom_moved_in_this_functional": true, "nearest_atoms_Å": {"Al": [2.42, 2.42, 2.42, 2.43]}, "guest_off_its_site_Å": 0.0, "largest_move_of_a_host_atom_Å": 0.21, "the_cell's_moment_μB": 0, "highest_filled_orbital": {"eV": -0.16, "percent_on_the_guest": 14}, "lowest_empty_orbital": {"eV": 1.53, "percent_on_the_guest": 0}}}}, "HSE06": {"moments_and_shares": "Hirshfeld's and Voronoi's, in our DFT code", "nearest_atoms_of_the_replaced_atom_Å": {"Al": [2.62, 2.62, 2.63, 2.63]}, "by_charge": {"0": {"nearest_atoms_Å": {"Al": [2.44, 2.44, 2.5, 2.51]}, "guest_off_its_site_Å": 0.07, "largest_move_of_a_host_atom_Å": 0.18, "the_cell's_moment_μB": 1, "moment_on_the_guest_μB": 0.25, "highest_filled_orbital": {"eV": -0.31, "percent_on_the_guest": 5}, "lowest_empty_orbital": {"eV": 0.34, "percent_on_the_guest": 22}}, "-1": {"nearest_atoms_Å": {"Al": [2.42, 2.42, 2.43, 2.43]}, "guest_off_its_site_Å": 0.0, "largest_move_of_a_host_atom_Å": 0.2, "the_cell's_moment_μB": 0, "highest_filled_orbital": {"eV": -0.2, "percent_on_the_guest": 14}, "lowest_empty_orbital": {"eV": 1.88, "percent_on_the_guest": 1}}}}, "DD-RSH-CAM": {"moments_and_shares": "Hirshfeld's and Voronoi's, in our DFT code", "nearest_atoms_of_the_replaced_atom_Å": {"Al": [2.62, 2.62, 2.63, 2.63]}, "by_charge": {"0": {"nearest_atoms_Å": {"Al": [2.44, 2.44, 2.5, 2.5]}, "guest_off_its_site_Å": 0.07, "largest_move_of_a_host_atom_Å": 0.19, "the_cell's_moment_μB": 1, "moment_on_the_guest_μB": 0.24, "highest_filled_orbital": {"eV": -0.3, "percent_on_the_guest": 4}, "lowest_empty_orbital": {"eV": 0.44, "percent_on_the_guest": 21}}, "-1": {"no_atom_moved_in_this_functional": true, "nearest_atoms_Å": {"Al": [2.41, 2.42, 2.42, 2.42]}, "guest_off_its_site_Å": 0.0, "largest_move_of_a_host_atom_Å": 0.21, "the_cell's_moment_μB": 0, "highest_filled_orbital": {"eV": -0.22, "percent_on_the_guest": 13}, "lowest_empty_orbital": {"eV": 1.95, "percent_on_the_guest": 1}}}}}, "structure": {"host": {"relaxed_in": "r²SCAN+rVV10", "relaxed_by": "our DFT code", "cell": {"a": 4.179, "c": 5.918}, "sites": [["Al", "2g", 0, 0.5, 0.2691], ["Sb", "1a", 0, 0, 0], ["As", "1c", 0.5, 0.5, 0.5]], "starting_structure": "an ordered model of a disordered alloy, made by putting other elements into a structure from the Materials Project or the Crystallography Open Database and relaxing it with the learned potential PET-OMat"}, "defect_in_r²SCAN+rVV10": {"supercell_vectors_Å": [[-4.179, -8.358, -5.918], [4.179, -8.358, 5.918], [-8.358, 4.179, 5.918]], "the_16_nearest_atoms_from_the_guest_by_charge_Å": {"0": [["Al", 1.96, 0.0, -1.44], ["Al", -1.96, 0.0, -1.43], ["Al", -0.01, 1.91, 1.58], ["Al", -0.01, -1.91, 1.58], ["As", -2.08, 2.07, -2.88], ["As", 2.08, -2.07, -2.88], ["As", 2.08, 2.06, -2.88], ["As", -2.08, -2.07, -2.88], ["Sb", 0.0, 4.13, 0.05], ["Sb", -0.01, -4.13, 0.05], ["Sb", -4.16, 0.01, 0.04], ["Sb", 4.16, -0.01, 0.03], ["As", 2.07, 2.07, 2.98], ["As", 2.07, -2.08, 2.98], ["As", -2.08, 2.07, 2.99], ["As", -2.08, -2.08, 2.99]], "-1": [["Al", 0.0, 1.94, 1.45], ["Al", -0.01, -1.94, 1.45], ["Al", 1.92, 0.0, -1.48], ["Al", -1.93, 0.0, -1.47], ["As", 2.06, 2.08, 2.92], ["As", 2.06, -2.08, 2.92], ["As", -2.06, 2.08, 2.92], ["As", -2.06, -2.09, 2.92], ["As", -2.08, 2.07, -2.93], ["As", -2.08, -2.06, -2.93], ["As", 2.08, 2.06, -2.93], ["As", 2.08, -2.06, -2.93], ["Sb", -4.15, 0.01, -0.01], ["Sb", 4.16, 0.0, -0.03], ["Sb", 0.0, 4.16, 0.01], ["Sb", -0.01, -4.16, 0.01]]}}}, "notes": {"on all the methods": ["Charges from +1 to −1 were calculated, in a supercell of 48 atoms whose images lie 11.1 Å apart. There, at one mean-value k-point, away from Γ, VASP relaxed 22 defect structures with PBEsol, and then, with r²SCAN+rVV10, the best at each charge that the defect held. A relaxation stops, often at its first step in the second functional, once it is predicted to gain under 4 meV more in the first or 8 meV in the second (16 after its first step), and that gain is counted. One that runs out of steps may have up to 50 meV left. The size correction (after Kumagai and Oba) uses a static permittivity of 11.1 to 11.2 by axis. Of the structures in PBEsol, 12 began from random distortions, at charges of +1, 0 and −1. Where PBEsol left other forms near the best there, the lowest few were relaxed in r²SCAN+rVV10 too. That stage found no clearly lower state that is counted.", "Only the nearest neighbours are listed, so longer bonds may be left out.", "Every value leaves out spin–orbit coupling, which in r²SCAN+rVV10 narrows the host's gap by 0.17 eV (17%).", "The host was relaxed with its symmetry kept. On a coarser k-mesh that both codes took, VASP's gap with the supercell's PAW files differs from our DFT code's in HSE06 by +0.025 eV (+1.9%), and in DD-RSH-CAM by +0.101 eV (+7.2%). The conduction-band bottom is set by our DFT code's gap, so depths below it from VASP's cells would change by as much against VASP's own.", "DD-RSH-CAM's share of exact exchange comes from the electronic permittivity in r²SCAN, and wasn't made self-consistent. Fitted to the screening in the random-phase approximation on r²SCAN's bands, its inverse range is 1.17 Å⁻¹.", "The search can still miss a lower structure. In 91 settled defects of a random sample, twelve further random starting structures at each charge that they held lowered the least energy at some Fermi level by over 0.1 eV in 11, in r²SCAN's first supercell. The median of those falls was 0.4 eV (17% of the gap), and the largest 1.9 eV. Counting unstable charges too, 27 of 424 states fell by over 0.1 eV. This record's values include no such further random structures.", "To scale any error here, 0.1 eV is 7.5% of this crystal's gap in HSE06. The tests and other runs of ours that the methods' notes cite mostly used earlier builds of the programs."], "on r²SCAN+rVV10": ["Aligned by the mean electrostatic potential, HSE06's valence-band top lies 0.25 eV below r²SCAN+rVV10's, and its conduction-band bottom 0.06 eV above r²SCAN+rVV10's, whose gap is 1.02 eV with the supercell's settings. Unless it is said below, a deep level stays put while those edges move, so its depth changes by that edge's shift.", "With r²SCAN+rVV10, VASP also relaxed the states that are stable or nearly so in a larger supercell, of 96 atoms whose images lie 14.5 Å apart, and corrected them likewise. That changed their energies by −0.10 eV at 0 and −0.02 eV at −1. In that cell they and the perfect crystal were last relaxed with four k-points in place of one, which by itself changed their energies by up to 0.01 eV, except that a state with a trapped or a widely spread carrier kept one, and takes that change from a state without it. The results include those changes, while the structures are the first cell's. Any other charge takes the change of the nearest one that was repeated. Counting from the valence-band top, the first cell alone gave (0/−1) shallow, about 0.048 eV from the valence-band top by a hydrogen-like model.", "At a charge of 0 the hole has a wide orbital made of the band's own states, so that hole's energy is counted from the valence-band top, and moves with it from r²SCAN to HSE06.", "At a charge of −1, it has 4 Al at 2.42 Å, where Sb had 4 Al at 2.63 Å. At a charge of 0, with one unpaired electron and 61% of the atoms' spin on one Si and three Sb, it has 4 Al at 2.43 to 2.48 Å, where Sb had 4 Al at 2.63 Å.", "These energies put the crystal 37 meV per atom above its competing phases of other formulas, so it is taken as level with them, which narrows the chemical potentials' range or fixes them.", "With the Fermi level at the valence-band top, the formation energy is 1.49 eV at a charge of +1. By these runs that charge is never stable, and in a larger cell the defect may not keep it.", "With the Fermi level less than 0.07 eV below the conduction-band bottom its energy is below zero, so it would form until it had pushed the Fermi level back.", "The level (0/−1) is probably shallow, since nearly all of its depth is the correction for the cell's size.", "The chemical potentials rest on energies at 0 K in r²SCAN+rVV10, by our DFT code, of the elements, the host and any competing phases, each relaxed within its symmetry and searched for lower magnetic states in small cells. Those phases were picked from lists of known and predicted crystals by earlier calculations and learned potentials' estimates, so one may have been missed. Unmeasured cells that seem to be only the host with a little of the guest weren't counted."], "on HSE06": ["Our DFT code then relaxed the perfect cell and three of the defect's structures in HSE06, on the same lattice but without dispersion forces. The perfect cell's atoms moved by up to 0.01 Å, which gained 0.01 eV, and the defect's structures were given the same moves beforehand. The valence-band top and the gap of 1.34 eV are HSE06's by our DFT code for the crystal's own cell, whose atoms were relaxed likewise, but on a k-mesh and with its symmetry kept. That widened the gap by 0.01 eV.", "A carrier that is widely spread in r²SCAN isn't shown to be localised in the hybrid. In so small a cell such a hole's exchange with itself and the size correction tend to make its level too deep, and it may really be shallow.", "At each structure's end our DFT code searched for a lower electronic state, with the net spin free. The atoms were held in that search, so it can miss a state that is lower only once they have moved. For the states that count it found none more than 0.03 eV lower.", "With r²SCAN+rVV10, VASP also relaxed the states that are stable or nearly so in a larger supercell, of 96 atoms whose images lie 14.5 Å apart, and corrected them likewise. That changed their energies by −0.10 eV at 0 and −0.02 eV at −1. In that cell they and the perfect crystal were last relaxed with four k-points in place of one, which by itself changed their energies by up to 0.01 eV, except that a state with a trapped or a widely spread carrier kept one, and takes that change from a state without it. HSE06 wasn't run in that cell, and its energies at those charges are given the same changes. Any other charge takes the change of the nearest one that was repeated.", "As the Fermi level rises through the gap, the defect's charge goes from 0 to −1. (0/−1) lies 0.23 eV above the valence-band top and 1.11 eV below the conduction-band bottom. No positive state was found to be stable in the gap (though the crossing (+1/0) lies only 0.27 eV inside the valence band).", "Counting from the valence-band top, the study from r²SCAN+rVV10's energies, in HSE06's gap of 1.33 eV on r²SCAN's structure, has (0/−1) at 0.11 eV.", "At a charge of −1, it has 4 Al at 2.43 Å, where Sb had 4 Al at 2.62 Å. At a charge of 0, with one unpaired electron and 52% of the atoms' spin on one Si and two Sb, it has 4 Al at 2.44 to 2.51 Å, where Sb had 4 Al at 2.62 Å.", "The defect's own relaxation in HSE06 gained 0.08 eV at +1, 0.03 eV at 0 and 0.00 eV at −1.", "The following capture's numbers are only for information, and aren't settled, since a carrier has a wide orbital, which so small a cell confines. At a charge of 0 the defect can capture an electron from the conduction-band bottom, which frees 1.11 eV. The atoms then move, by 1.5 amu^½ Å in mass-weighted distance, and give 0.25 eV to phonons, so the emission peaks at 0.86 eV. Of that relaxation, 0.04 eV is the correction for the cell's size, mostly for the ions' polarisation beyond it. The motion and its forces are only those within the cell. By the forces that set off that motion, the phonons' mean energy is 39 meV, and so the Huang–Rhys factor is 6.3. That makes the band 0.23 eV wide at half its height in the cold, and 0.29 eV at 300 K. The two states' parabolas cross 0.75 eV up, which is the classical barrier to capture without light. Any error in HSE06's gap passes into these energies."], "on DD-RSH-CAM": ["Our DFT code then relaxed the perfect cell and three of the defect's structures in DD-RSH-CAM, on the same lattice but without dispersion forces. The perfect cell's atoms moved by up to 0.01 Å, which gained 0.00 eV, and the defect's structures were given the same moves beforehand. The valence-band top and the gap of 1.42 eV are DD-RSH-CAM's by our DFT code for the crystal's own cell, whose atoms were relaxed likewise, but on a k-mesh and with its symmetry kept. That widened the gap by 0.01 eV. DD-RSH-CAM's share of exact exchange falls from 100% at short range to 11% at long range, which is the inverse of the crystal's electronic permittivity, and is half way between at 0.4 Å.", "A carrier that is widely spread in r²SCAN isn't shown to be localised in the hybrid. In so small a cell such a hole's exchange with itself and the size correction tend to make its level too deep, and it may really be shallow.", "At each structure's end our DFT code searched for a lower electronic state, with the net spin free. The atoms were held in that search, so it can miss a state that is lower only once they have moved. For the states that count it found none more than 0.03 eV lower.", "With r²SCAN+rVV10, VASP also relaxed the states that are stable or nearly so in a larger supercell, of 96 atoms whose images lie 14.5 Å apart, and corrected them likewise. That changed their energies by −0.10 eV at 0 and −0.02 eV at −1. In that cell they and the perfect crystal were last relaxed with four k-points in place of one, which by itself changed their energies by up to 0.01 eV, except that a state with a trapped or a widely spread carrier kept one, and takes that change from a state without it. DD-RSH-CAM wasn't run in that cell, and its energies at those charges are given the same changes. Any other charge takes the change of the nearest one that was repeated.", "As the Fermi level rises through the gap, the defect's charge goes from 0 to −1. (0/−1) lies 0.30 eV above the valence-band top and 1.13 eV below the conduction-band bottom. No positive state was found to be stable in the gap (though the crossing (+1/0) lies only 0.19 eV inside the valence band).", "Counting from the valence-band top, the study from r²SCAN+rVV10's energies, in HSE06's gap of 1.3 eV, has (0/−1) at 0.11 eV. That puts (0/−1) 1.22 eV below HSE06's conduction-band bottom.", "At a charge of −1, it has 4 Al at 2.42 Å, where Sb had 4 Al at 2.62 Å. At a charge of 0, with one unpaired electron and 51% of the atoms' spin on one Si and two Sb, it has 4 Al at 2.44 to 2.50 Å, where Sb had 4 Al at 2.62 Å.", "The defect's own relaxation in DD-RSH-CAM gained 0.05 eV at +1, 0.02 eV at 0 and 0.00 eV at −1.", "The following capture's numbers are only for information, and aren't settled, since a carrier has a wide orbital, which so small a cell confines. At a charge of 0 the defect can capture an electron from the conduction-band bottom, which frees 1.13 eV. The atoms then move, by 1.5 amu^½ Å in mass-weighted distance, and give 0.23 eV to phonons, so the emission peaks at 0.89 eV. Of that relaxation, 0.04 eV is the correction for the cell's size, mostly for the ions' polarisation beyond it. The motion and its forces are only those within the cell. By the forces that set off that motion, the phonons' mean energy is 39 meV, and so the Huang–Rhys factor is 5.9. That makes the band 0.23 eV wide at half its height in the cold, and 0.28 eV at 300 K. The two states' parabolas cross 0.86 eV up, which is the classical barrier to capture without light. Any error in DD-RSH-CAM's gap passes into these energies."]}, "run_times": ["HSE06 single point, with a search for lower states, in our DFT code, 2 runs (48 atoms): 50 to 80 s each on 8 vCPUs (AMD EPYC).", "HSE06 relaxation, with a search for lower states, in our DFT code, 4 runs (48 atoms): 55 to 404 s each on 8 vCPUs (AMD EPYC, Intel Xeon).", "HSE06 band edges of the host in our DFT code (4 atoms): 5 s on 16 vCPUs (AMD EPYC).", "HSE06 relaxation of the host's own cell in our DFT code (4 atoms): 9 s on 8 vCPUs (AMD EPYC).", "HSE06 band edges of the host in our DFT code (4 atoms): 7 s on 8 vCPUs (AMD EPYC).", "DD-RSH-CAM single point, with a search for lower states, in our DFT code, 2 runs (48 atoms): 55 to 116 s each on 8 vCPUs (AMD EPYC).", "DD-RSH-CAM relaxation, with a search for lower states, in our DFT code, 4 runs (48 atoms): 111 to 386 s each on 8 vCPUs (AMD EPYC, Intel Xeon).", "DD-RSH-CAM band edges of the host in our DFT code (4 atoms): 6 s on 16 vCPUs (AMD EPYC).", "DD-RSH-CAM relaxation of the host's own cell in our DFT code (4 atoms): 16 s on 8 vCPUs (Intel Xeon).", "DD-RSH-CAM band edges of the host in our DFT code (4 atoms): 11 s on 8 vCPUs (AMD EPYC).", "HSE06 single point of a reference in our DFT code, 2 runs (2 atoms): 7 to 18 s each on 8 vCPUs (AMD EPYC).", "r²SCAN+rVV10 single point, with a search for lower states, in our DFT code, 3 runs (48 atoms): 30 to 84 s each on 8 vCPUs (AMD EPYC, Intel Xeon).", "r²SCAN+rVV10 single point of a reference in our DFT code, 2 runs (2 atoms): 3 to 18 s each on 8 vCPUs (AMD EPYC, Intel Xeon)."]}